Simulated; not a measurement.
{"formula": "HgTeO3", "space_group": "P-1", "property": "dielectric response", "method": {"name": "r²SCAN perturbation theory, at 0 K", "program": "dft", "known_error": "In our tests against measurements, in r²SCAN, electronic permittivities of main-group and closed-shell compounds were typically 4% too high (65 crystals), and static ones under 20 were 4% off (85, mostly measured at room temperature)."}, "notes": ["The indices and the reflectance, at normal incidence, hold well below the gap and above the vibrations, and the polarisability is by Clausius and Mossotti's relation. A single permittivity is a mean over directions, and the single index and the reflectance follow from the mean electronic permittivity. The principal indices are listed lowest first, and the birefringence is their spread.", "Tensors have x along a and y in the plane of a and b, and a Born tensor is that of the atom at its site's listed position, with a row for each direction of the field. An element's sites are numbered in the structure's order.", "The listed frequencies are harmonic, at Γ and transverse, with each degenerate set given once. Stability away from Γ wasn't calculated.", "The values leave out spin–orbit coupling.", "The remaining notes are on the crystal's structure and ground state.", "The gap in r²SCAN is typically 20 to 30% too narrow, by our tests."], "caution": "The crystal's structure or ground state is in some doubt; see the notes after the results.", "values": {"static_permittivity": 17.6, "electronic_permittivity": 4.76, "ionic_permittivity": 12.8, "refractive_index": 2.18, "principal_refractive_indices": [2.158, 2.178, 2.212], "birefringence": 0.054, "reflectance_below_the_gap": 0.138, "electronic_polarisability_Å3_per_formula_unit": 10.6, "static_permittivity_tensor": [[21.9, -3.6, -8.3], [-3.6, 11.3, -2.1], [-8.3, -2.1, 19.6]], "electronic_permittivity_tensor": [[4.87, 0.03, -0.06], [0.03, 4.74, -0.04], [-0.06, -0.04, 4.69]], "born_charges_e": [{"site": "Hg1", "mean": 2.68, "tensor": [[2.77, 0.15, 0.22], [0.24, 2.88, 0.05], [0.2, -0.46, 2.38]]}, {"site": "Hg2", "mean": 2.28, "tensor": [[2.37, 0.51, 0.3], [0.57, 2.33, 0.05], [0.25, -0.2, 2.16]]}, {"site": "Te1", "mean": 3.73, "tensor": [[4.29, -0.74, -0.82], [-0.85, 2.61, 0.13], [-0.86, 0.9, 4.29]]}, {"site": "Te2", "mean": 3.68, "tensor": [[3.55, -0.84, -0.39], [-1.11, 3.44, -0.85], [-0.13, -0.17, 4.05]]}, {"site": "O1", "mean": -2.0, "tensor": [[-1.78, 0.43, -0.33], [0.22, -1.99, 0.35], [-0.24, 0.88, -2.22]]}, {"site": "O2", "mean": -2.11, "tensor": [[-2.23, 0.29, 0.38], [0.16, -1.43, -0.05], [0.25, -1.15, -2.68]]}, {"site": "O3", "mean": -2.21, "tensor": [[-2.83, -0.09, 0.77], [0.59, -1.94, -0.37], [0.8, -0.09, -1.84]]}, {"site": "O4", "mean": -2.06, "tensor": [[-1.73, 0.14, -0.04], [0.13, -1.56, 0.58], [-0.32, -0.21, -2.88]]}, {"site": "O5", "mean": -1.98, "tensor": [[-2.39, -0.67, -0.03], [-0.28, -1.49, -0.12], [0.14, 0.07, -2.06]]}, {"site": "O6", "mean": -2.02, "tensor": [[-2.01, 0.82, -0.05], [0.32, -2.85, 0.23], [-0.1, 0.45, -1.19]]}], "infrared_active_frequencies_cm-1": [46, 55, 66, 75, 81, 93, 103, 106, 124, 137, 198, 210, 232, 261, 273, 312, 327, 374, 398, 457, 474, 555, 609, 646, 661, 704, 726], "permittivity_that_each_adds": [0.53, 1.07, 0.65, 0.42, 1.67, 0.7, 0.99, 1.49, 0.65, 0.35, 0.35, 0.1, 1.46, 0.51, 0.39, 0.01, 0.1, 0.14, 0.2, 0.07, 0.15, 0.21, 0.3, 0.15, 0.05, 0.09, 0.01], "other_optical_frequencies_cm-1": [38, 45, 51, 58, 70, 85, 97, 103, 118, 121, 143, 156, 174, 189, 223, 245, 266, 315, 326, 354, 375, 437, 463, 477, 532, 630, 646, 660, 698, 703], "highest_polar_longitudinal_frequency_cm-1": 737}, "structure": {"cell": {"a": 6.229, "b": 7.403, "c": 7.597, "alpha": 93.35, "beta": 114.26, "gamma": 92.45}, "sites": [["Hg", "2i", 0.0497, 0.2213, 0.3432], ["Hg", "2i", 0.4324, 0.5615, 0.7324], ["Te", "2i", 0.0046, 0.3474, 0.8238], ["Te", "2i", 0.471, 0.0226, 0.7413], ["O", "2i", 0.2009, 0.5097, 0.362], ["O", "2i", 0.2023, 0.5449, 0.9841], ["O", "2i", 0.2207, 0.3228, 0.6954], ["O", "2i", 0.2523, 0.9598, 0.4854], ["O", "2i", 0.2655, 0.9448, 0.8521], ["O", "2i", 0.3652, 0.1966, 0.2215]], "relaxed_in": "r²SCAN", "starting_structure": "a calculated one from the Materials Project"}, "ground_state": {"method": "r²SCAN", "program": "dft", "energy_above_hull_meV_per_atom": 12, "magnetic_order": "none"}, "notes_on_the_results": {"notes": ["Of the 12.8 that the ions add to the mean permittivity, 1.67 comes from the vibration at 81 cm⁻¹ (kinetic energy 38% Hg, 37% Te and 26% O), 1.49 from that at 106 cm⁻¹ (47% Te, 35% O and 19% Hg) and 1.46 from that at 232 cm⁻¹ (65% O and 30% Te). The lowest vibration that adds 0.1 or more is at 46 cm⁻¹ (65% Hg, 22% Te and 13% O), and adds 0.53. The polar vibrations' mean frequency, weighted by what each adds and taken over inverse squares, is 92 cm⁻¹.", "The lowest optical vibration's kinetic energy is 85% Hg and 10% Te, and the highest one's 92% O.", "The structure's symmetry forbids piezoelectricity.", "The remaining notes are on the crystal's structure and ground state.", "Only estimates put some other structures of this formula higher, so one may still be lower. They rest partly on a stored DFT result in the DFT code's r²SCAN+rVV10, shifted by a fit to the scale of the DFT code's r²SCAN, and partly on a structure that a learned potential relaxed, and DFT didn't."]}, "run_times": {"this_property": ["r²SCAN DFPT Γ-point phonons, permittivity and Born charges with their ground state (20 atoms, 48 k-points, further k-points of its own for the field's response): 6 s on one H100 GPU."]}}